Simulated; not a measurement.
{"formula": "Sr3Pr2UP6", "space_group": "C2/m", "property": "orbital make-up of the electronic states", "method": {"name": "r²SCAN+rVV10, with Löwdin's projections of the states", "program": "our DFT code", "known_error": "In our tests on 61 crystals, our DFT code and VASP agreed within 0.05 eV on a centre and 1 point on a share nine times in ten, but another choice of orbitals often changes a share by 10 to 60% of itself, and typically moves a centre by 0.1 eV, or by 0.3 for an early metal's d and 0.7 for a metal's p."}, "notes": ["Our DFT code projects the states on free atoms' orbitals, made orthogonal by Löwdin's method, and our own script averages over energy, so counts and shares are approximate.", "A shell's centre is the mean energy of the middle 80% of its filled states, over all its element's atoms, and its marks are the means around their 10% and 90% points. Its count includes its share of the bonds, so a formally empty shell has one too.", "In reality the 5f states of U are much changed by spin–orbit coupling and by correlation, which are left out, so their figures are only a rough guide.", "The shares of the highest filled and the lowest empty state are means over any states that are degenerate with them. Those within 0.3 eV can differ, since a flatter band nearby can outweigh that state.", "The rest of the states lies in shells that aren't named, such as most elements' outer s, or in no orbital, as between the atoms. Most metals' empty p shells aren't projected on, so their neighbours' counts and shares take in part of that weight.", "The empty d shell of Sr is projected on for the shares, and not for the counts.", "The d shells of Sr, Pr and U are wide enough to take in part of the neighbours' states, so their weight in the filled states can be too high.", "The remaining notes are on the crystal's structure and ground state.", "Pr is calculated as trivalent, with its 4f electrons held in the core, so their moment and levels are left out. Its PAW file is pslibrary's, regenerated with an added f projector that was set by agreement with VASP.", "With spin–orbit coupling a gap in r²SCAN+rVV10 is usually too narrow, so it needn't be nearer the real one than the gap without.", "The ground state's values with spin–orbit coupling are our DFT code's without it, plus the changes that VASP finds in r²SCAN, since our DFT code can't add it with our PAW files that hold 4f electrons in the core."], "caution": "The crystal's structure or ground state is in some doubt; see the notes after the results.", "values": {"filled_shells": {"Pr 5d": {"electrons_per_atom": 2.0, "centre_eV": null, "lower_mark_eV": null, "upper_mark_eV": -0.7}, "U 6d": {"electrons_per_atom": 3.0, "centre_eV": null, "lower_mark_eV": null, "upper_mark_eV": -1.3}, "U 5f": {"electrons_per_atom": 2.7, "centre_eV": -0.68, "lower_mark_eV": -1.5, "upper_mark_eV": -0.3}, "P 3p": {"electrons_per_atom": 4.1, "centre_eV": -1.31, "lower_mark_eV": -2.5, "upper_mark_eV": -0.4}}, "shares_within_0.3_eV_of_the_valence_band_top_percent": {"P 3p": 67, "Sr 4d": 14, "U 5f": 13, "Pr 5d": 3, "U 6d": 1, "the rest": 3}, "shares_within_0.3_eV_of_the_conduction_band_bottom_percent": {"U 5f": 82, "Pr 5d": 8, "Sr 4d": 7, "P 3p": 1, "U 6d": 1, "the rest": 1}, "shares_of_the_highest_filled_state_percent": {"P 3p": 78, "Sr 4d": 19, "the rest": 2}, "shares_of_the_lowest_empty_state_percent": {"U 5f": 77, "Pr 5d": 10, "Sr 4d": 9, "U 6d": 2, "P 3p": 1, "the rest": 1}}, "structure": {"cell": {"a": 7.276, "b": 12.592, "c": 7.379, "beta": 109.28}, "sites": [["Sr", "2a", 0, 0, 0], ["Sr", "4g", 0, 0.3292, 0], ["Pr", "4h", 0, 0.166, 0.5], ["U", "2d", 0, 0.5, 0.5], ["P", "4i", 0.2679, 0, 0.7199], ["P", "8j", 0.2276, 0.3459, 0.7216]], "relaxed_in": "r²SCAN+rVV10", "starting_structure": "a calculated one from the Alexandria database"}, "ground_state": {"method": "r²SCAN+rVV10", "program": "our DFT code", "energy_above_hull_meV_per_atom": 32, "magnetic_order_without_4f_moments": "none"}, "notes_on_the_results": {"notes": ["Part of Pr 5d lies far down, among the s bands, which pull its lower mark down to −8.2 eV, and can pull its centre too, which comes out at −2.14 eV, so neither is given as a value.", "Part of U 6d lies far down, among the s bands, which pull its lower mark down to −8.9 eV, and can pull its centre too, which comes out at −3.10 eV, so neither is given as a value.", "Energies are from the valence-band top, and states are counted down to −12 eV, or −17 for Pr 5d, U 6d and P 3p. A shell may have gaps between its marks, so its centre is a mean and needn't be a level. Weight in a distant band can pull a mark far out, and the centre too.", "The remaining notes are on the crystal's structure and ground state.", "The ground state's band edges weren't searched for again with spin–orbit coupling, so its gap with that may be too wide.", "At its size, the gap in r²SCAN+rVV10 is typically 20 to 40% too narrow, by our tests, and can be under half the real one."]}, "run_times": {"this_property": ["Our DFT code, r²SCAN+rVV10 single point with density of states, 2 runs (12 atoms, 5×5×5 k-mesh, 648-point k-mesh for the density of states): 64 to 92 s each on 16 vCPUs (Intel Xeon).", "Of these, the runs added for the analysis of the shells (methods run: r²SCAN+rVV10) used 17 vCPU-minutes.", "Of these, the runs added for the analysis of the band edges (methods run: r²SCAN+rVV10) used 25 vCPU-minutes.", "A calculation may also rest on runs that weren't added for it."]}}